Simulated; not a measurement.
{"formula": "SrCaCuGa", "space_group": "Amm2", "property": "optical response and colour of a metal", "method": {"name": "r²SCAN", "program": "dft", "known_error": "In our tests on 21 metals, its reflectance near 633 nm missed the measured one by 4 percentage points in the median, but by 19 to 28 in copper, TiN and AuAl₂, and in an earlier test by 38 in VN."}, "notes": ["The spectrum is that of independent particles, without local fields or spin–orbit coupling. The free electrons' damping isn't calculated, but taken as 0.1 eV. The transitions between bands are smeared by 0.1 eV, and their lifetimes, which would smooth peaks and dips, are left out.", "A reflectance is a flat surface's at normal incidence, and the colour is that of its mirror reflection in daylight. They and ε are means over polarisations. The film is free-standing and has that mean ε, and the sunlight is AM1.5G. The sphere is far smaller than the wavelength, and a value for a range is a mean over photon energy.", "r²SCAN puts the filled d bands of Cu too high, so any transitions from them begin too low, in a true metal by some tenths of an eV.", "The lowest plasmon is taken as the first energy at which ε₁ rises through zero with an ε₂ under 2, or under 5 if that zero is sharp. The strongest peak of energy loss can lie far higher. Over 8 eV ε₁ often grazes zero, so the plasmon can be many eV wide, and another zero could have counted. Its energy hasn't been tested against measurement."], "structure": {"cell": {"a": 4.395, "b": 4.794, "c": 10.447}, "sites": [["Sr", "2a", 0, 0, 0], ["Ca", "2b", 0.5, 0, 0.2918], ["Cu", "2a", 0, 0, 0.7], ["Ga", "2b", 0.5, 0, 0.6067]], "relaxed_in": "r²SCAN", "starting_structure": "a calculated one from the Alexandria database"}, "values": {"unscreened_plasma_energy_of_free_electrons_eV": 3.86, "least_unscreened_plasma_energy_over_polarisations_eV": 2.06, "polarisation_of_plasmon_and_onset": "along a", "lowest_plasmon_eV": 10.2, "interband_onset_eV": null, "reflectance_percent": {"450 nm": 53, "550 nm": 51, "633 nm": 63, "650 nm": 63}, "permittivity_at_633_nm": {"ε1": -7.8, "ε2": 9.9}, "interband_ε2": {"0.5 eV": 25, "0.75 eV": 30, "1 eV": 22, "1.25 eV": 16, "1.5 eV": 14, "2 eV": 8.6, "3 eV": 5.9, "5 eV": 4.4}, "plasmonic_quality_−ε1/ε2_at_633_nm": 0.79, "colour_CIELAB": {"L*": 78, "a*": 7, "b*": 2, "C*": 7}, "sunlight_absorbed_by_an_opaque_piece_percent": 41, "daylight_through_a_10_nm_film_percent": 50, "width_of_hyperbolic_range_eV": 0.0, "absorption_of_a_small_sphere_in_water_um2_per_um3": {"400 to 700 nm": 34, "700 to 1350 nm": 6.5}, "mean_interband_ε2_from_800_to_2500_nm": 21}, "ground_state": {"method": "r²SCAN", "program": "dft", "energy_above_hull_meV_per_atom": 47, "magnetic_order": "none"}, "notes_on_the_results": {"notes": ["The free electrons' plasma energy is 3.86 eV (5.6 along a, 3.1 along b and 2.1 along c). The plasmon is given for light polarised along a, where the crystal conducts best. With the transitions between bands, the lowest plasmon lies at 10.20 eV, where that polarisation's ε₁ rises through zero and ε₂, with the free electrons' part, is 0.47.", "Up to 8 eV, the mean ε₂ of the transitions between bands has a local peak of 9.4 at 2.7 eV. For light polarised along a, the ε₂ of the transitions between bands is already over 1 at 0.3 eV, the lowest energy that is looked at, so no onset is given. A clear window, in which it stays under 1 just above the plasmon, is looked for only where the plasmon lies under 5 eV.", "At 633 nm, by axis, ε is −13 + 5.1i along a, −1.9 + 6.2i along b and −8.1 + 19i along c. Depending on the polarisation, it reflects 84% along a, 42% along b and 62% along c, a contrast of 41 points by the unrounded values.", "The absorption of a small sphere of it in water has no strong, clear peak between 0.5 and 5 eV, but rises to 94 μm² per μm³ by 5 eV. The sphere's plasmon needs ε₁ near −3.5 and a small ε₂.", "From 2.91 eV to 4.31 eV, ε₁ is negative for one polarisation and positive for another, and that is the widest of several such stretches. But to count as hyperbolic it has to be larger in size than ε₂ in both, and no such range is 0.05 eV wide. Within that stretch it comes nearest at 3.79 eV, where ε is −0.54 + 4.0i along a, 1.5 + 5.1i along b and −1.5 + 4.7i along c."]}, "run_times": {"this_property": ["r²SCAN single point with independent-particle optics (4 atoms, 504 k-points, 252-point k-mesh for the optics, 68 bands, k·p interpolation between the k-points): 43 s on 4 vCPUs (AMD EPYC)."]}}